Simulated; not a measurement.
{"formula": "Na2AgAlAs2", "space_group": "Ibam", "property": "spin–orbit splittings at the band edges", "method": {"name": "r²SCAN with spin–orbit coupling", "program": "dft", "known_error": "In our tests on 11 semiconductors with no atom heavier than tellurium, r²SCAN's split-off energies were typically 5% under the measured ones (in Carrier and Wei, arXiv:cond-mat/0403409), while its gaps are usually too narrow, and its spin splittings have had only one test against measurement (Sakano et al., arXiv:1205.3005)."}, "notes": ["The bands, and so the gap, were made self-consistent with spin–orbit coupling, with no atom moved.", "The crystal has an inversion, which with time reversal keeps every level twofold, so no band's spins are split."], "structure": {"cell": {"a": 5.884, "b": 14.101, "c": 6.111}, "sites": [["Na", "8j", 0.2135, 0.1752, 0], ["Ag", "4a", 0, 0, 0.25], ["Al", "4b", 0.5, 0, 0.25], ["As", "8j", 0.2094, 0.3885, 0]], "relaxed_in": "r²SCAN", "starting_structure": "a calculated one, made by putting other elements into a structure from the Materials Project or the Crystallography Open Database and relaxing it with the learned potential PET-OMat"}, "values": {"r²SCAN_gap_without_the_coupling_eV": 0.93, "r²SCAN_gap_with_the_coupling_eV": 0.92, "valence_top_at": "Γ", "conduction_bottom_at": "Γ", "valence_spin_splitting_meV": 0, "valence_spin_splitting_coefficient_α_eV_Å": 0, "conduction_spin_splitting_meV": 0, "conduction_spin_splitting_coefficient_α_eV_Å": 0}, "ground_state": {"method": "r²SCAN", "program": "dft", "energy_above_hull_meV_per_atom": 0, "magnetic_order": "none"}, "notes_on_the_results": {"notes": ["Without the coupling, neither edge is a threefold level that lies clear of the other bands, so no split-off energy is given.", "The remaining notes are on the crystal's structure and ground state.", "At its size, the gap in r²SCAN is typically 20 to 40% too narrow, by our tests, and can be under half the real one."]}, "run_times": {"this_property": ["r²SCAN+SOC single point with band energies (12 atoms, 64 k-points, with a search for the band edges over many further k-points): 31 s on 16 vCPUs (Intel Xeon)."]}}